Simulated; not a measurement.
{"formula": "Cu2Ge2AsP3", "space_group": "C2", "property": "lattice thermal conductivity", "of": {"temperature_K": 300}, "method": {"name": "the phonons' Boltzmann equation with three-phonon, four-phonon and isotope scattering but none by electrons, and wave-like tunnelling between branches, on forces from r²SCAN", "program": "The DFT code, phono3py 4.13 and FourPhonon 1.3, with our own scripts for the force constants", "known_error": "In our test on six metals, against the lattice's part in published calculations that have the electrons' scattering, three came within 15% and three were about 2 to 4 times too high, and four carbides and nitrides that we checked for their high values were 4 to 9 times too high."}, "notes": ["As and P are ordered here on sites with like surroundings, over which a real sample may mix them at random. The conductivity is the ordered model's. Scattering by disorder is left out, so the disordered alloy's may be several times lower, above all where it mixes unlike masses.", "The conductivity is a mean over directions, for the perfect lattice as it is at 0 K, whether or not that survives to this temperature.", "The force constants were fitted to the forces in 178 randomly displaced supercells, without the long-range forces of Born charges, which need a gap.", "In r²SCAN the crystal has no gap, or one of under 0.1 eV. Heat that electrons carry, which is most of a good metal's, is left out, and so is their scattering of phonons. In our test, InAs, InSb and black phosphorus, whose calculated gaps are under 0.1 eV, came within 13% of their measured conductivities. Cu, TiC and θ-TaN came within 15% of the lattice's part in published calculations that have that scattering, but W was 4 times as high. Al was about 2 to 3.5 times as high as published even without it. TiN, HfN, TaC and NbC, which were checked for their high values, were 4 to 9 times as high as published lattice parts.", "The strongest bonds set the cubic forces' share, which says little of a loosely held atom.", "The carriers' medians are weighted by the heat that each mode carries, and that of the free path needn't be the product of the other two. These medians follow whichever modes still carry the heat, so more scattering can raise them.", "Branches are counted from the lowest at each wavevector.", "The phonons' mesh has 1,430 wavevectors, and a listed mode's share of the heat is that of all its equivalent wavevectors together. The modes nearest Γ also stand for the longer waves that the mesh misses, so their shares, and those of the lowest frequencies, depend on the mesh.", "Tunnelling between branches is in the conductivity, and is left out of the shares of the heat and of the medians.", "The grains' walls are taken to scatter every phonon. The values by axis within one grain include tunnelling.", "An element's sites are numbered in the order in which the structure lists them.", "The heat capacity and the diffusivity too are the vibrations' alone.", "The supercells' electrons are smeared by 0.2 eV, which weakens any anomaly that comes from the Fermi surface.", "Wavevectors q are in the reciprocal axes of the conventional cell."], "caution": "Some of these results are doubtful; see the notes after them.", "values": {"conductivity_W_per_m_K": 15, "conductivity_by_axis_W_per_m_K": {"a": 17, "b": 13, "c": 16}, "isotopically_pure_conductivity_W_per_m_K": 16, "conductivity_in_100_nm_grains_W_per_m_K": 6.6, "conductivity_by_axis_within_one_100_nm_grain_W_per_m_K": {"a": 7.3, "b": 5.6, "c": 7.0}, "frequency_below_which_heat_is_carried_in_100_nm_grains_cm-1": {"50%": 66, "90%": 140}, "percent_of_heat_by_the_lowest_three_branches_in_100_nm_grains": 69, "lattice_thermal_diffusivity_mm2_per_s": 7.9, "isochoric_heat_capacity_MJ_per_m3_K": 1.94, "heat_carriers": {"median_free_path_nm": 150, "median_speed_km_per_s": 2.6, "median_lifetime_ps": 52, "percent_of_heat_capacity_that_carries_half_the_heat": 0.83}, "frequency_below_which_heat_is_carried_cm-1": {"50%": 48, "90%": 105}, "percent_of_heat_by_frequency_cm-1": {"0 to 20": 10, "20 to 40": 25, "40 to 60": 28, "60 to 80": 19, "80 to 100": 6, "100 to 120": 4, "120 to 140": 2, "over 140": 5}, "percent_of_heat_by_branch": {"1": 24, "2": 34, "3": 28, "4": 2, "5": 2, "6": 2, "7 to 24": 9}, "modes_that_carry_the_most_heat": [{"branch": 3, "at": "q = (0, 1/13, 1/11)", "equivalent_wavevectors": 4, "frequency_cm-1": 43, "speed_km_per_s": 5.3, "lifetime_ps": 120, "percent_of_heat": 2.5}, {"branch": 3, "at": "q = (0, 0, 1/11)", "equivalent_wavevectors": 2, "frequency_cm-1": 33, "speed_km_per_s": 5.3, "lifetime_ps": 180, "percent_of_heat": 2.4}, {"branch": 3, "at": "q = (1/5, 0, −1/11)", "equivalent_wavevectors": 2, "frequency_cm-1": 35, "speed_km_per_s": 5.3, "lifetime_ps": 160, "percent_of_heat": 2.2}, {"branch": 3, "at": "q = (1/5, 0, 0)", "equivalent_wavevectors": 2, "frequency_cm-1": 32, "speed_km_per_s": 5.0, "lifetime_ps": 180, "percent_of_heat": 2.2}, {"branch": 3, "at": "q = (1/5, 1/13, −1/11)", "equivalent_wavevectors": 4, "frequency_cm-1": 44, "speed_km_per_s": 5.2, "lifetime_ps": 95, "percent_of_heat": 2.0}, {"branch": 2, "at": "q = (0, 1/13, 0)", "equivalent_wavevectors": 2, "frequency_cm-1": 15, "speed_km_per_s": 3.1, "lifetime_ps": 530, "percent_of_heat": 1.9}, {"branch": 2, "at": "q = (1/5, 1/13, 0)", "equivalent_wavevectors": 4, "frequency_cm-1": 25, "speed_km_per_s": 3.0, "lifetime_ps": 230, "percent_of_heat": 1.6}, {"branch": 2, "at": "q = (1/5, 0, 0)", "equivalent_wavevectors": 2, "frequency_cm-1": 20, "speed_km_per_s": 3.1, "lifetime_ps": 340, "percent_of_heat": 1.6}], "heat_capacity_weighted_anharmonic_linewidth_percent_of_frequency": 0.93, "cubic_forces_at_classical_thermal_displacements_percent_of_harmonic": 20, "four_phonon_percent_of_heat_carrying_phonons_scattering": 9, "tunnelling_percent_of_conductivity": 1}, "structure": {"cell": {"a": 11.903, "b": 5.291, "c": 5.463, "beta": 116.83}, "sites": [["Cu", "4c", 0.1325, 0, 0.8706], ["Ge", "4c", 0.1259, 0.4825, 0.3815], ["As", "2a", 0, 0.763, 0], ["P", "2b", 0, 0.2184, 0.5], ["P", "4c", 0.2497, 0.2359, 0.2406]], "relaxed_in": "r²SCAN", "starting_structure": "a calculated one from the Open Quantum Materials Database"}, "ground_state": {"method": "r²SCAN", "program": "dft", "energy_above_hull_meV_per_atom": 57, "magnetic_order": "none"}, "notes_on_the_results": {"notes": ["Its phonons live so long that scattering by electrons, which is left out, may well dominate. So the conductivity may be several times too high, and fall too fast with temperature.", "The conductivity would be 11% higher without four-phonon scattering, and 1% lower in the relaxation-time approximation.", "Our own correction for the longest sound waves, which phono3py's mesh samples poorly, gives 12% of the conductivity.", "By the fitted force constants, the lowest optical mode at Γ is 92 cm⁻¹, with 53% of its kinetic energy on Cu, 17% on As, 16% on Ge and 14% on P (11% on P2); and the lowest mode of the waves that double the cell, at q = (1/2, 1/2, 0), is 54 cm⁻¹, with 48% of its kinetic energy on Ge, 20% on As, 18% on P (11% on P2) and 14% on Cu. A mode can be low because its atoms are heavy, so these shares needn't show which atom is held most loosely.", "A separate calculation of its harmonic spectrum, by frozen waves, found no imaginary mode at its own wavevectors."]}, "run_times": {"this_property": ["Drawing of randomly displaced supercells: 1 s on 4 vCPUs (Intel Xeon).", "r²SCAN single point, 182 runs: from 10 s (24 atoms, 48 k-points) to 94 s (40 atoms, 72 k-points) on 16 vCPUs, summing to 70 min.", "phono3py and FourPhonon, phonon Boltzmann transport with three-phonon scattering and randomly sampled four-phonon processes, after a fit of force constants to given forces (8 atoms, 1,430 three-phonon q-points): 5.2 min on 16 vCPUs (Intel Xeon).", "Together these used 20 vCPU-hours."]}}